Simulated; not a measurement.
{"material": "amorphous Al₅₇Si₃₇Zr₆ oxide", "family": "amorphous high-κ oxides", "design": {"base": "Al", "second": "Si", "second_percent": 37, "third": "Zr", "third_percent": 6, "fourth": null, "fourth_percent": 0, "nitrogen": 0}, "nominal_atomic_percent": {"Al": 20.99, "O": 63.17, "Si": 13.63, "Zr": 2.21}, "method": "One cell of this glass, which learned potentials quenched from the melt and DFT then relaxed. One cell's values scatter about the glass's. Springs kept the hot anions from pairing. So fast a quench leaves more disorder than a real glass has, and the composition may really crystallise or unmix. VASP then calculated the cells in r²SCAN+rVV10 at one k-point, without spin. A cell counts as relaxed if no force is over 0.15 eV/Å. A learned potential proposes how the ions follow a strain or a field, and directions in which it slides are pinned. That can leave one cell's modulus a fifth too high. The moduli are Voigt's averages, an upper bound. Neighbours are counted within 1.32 times the cation's usual distance to its three nearest anions, and their means are over the cations. The mean bond length averages each kind of bond's median. The formation energy is from the elements' crystals and molecules, whose runs had their own cutoff and k-meshes, with no correction. The electrons' responses are plain r²SCAN's. The spectrum is of independent electrons on a finer mesh, with the empty bands raised by HSE06's shift. Tauc's line is fitted where α is 30,000 to 200,000 per cm, and no gap is given where it ends well below the cells' lowest transitions. The index is at 633 nm, from ε∞ in a finite field, with that spectrum's dispersion.", "check_against_measurements": {"summary": "Against measurements on dense films and bulk glasses of oxides and oxynitrides, this method's mean error, and its root-mean-square error in a change, were: density 1% low and 5% (45 cases); Young's modulus 18% low and 21% (29 cases); index 1% high and 3% (34 cases); dielectric constant κ 3% low and 37% (76 cases); Tauc gap 13% low and 23% (31 cases, and 1 with no value). Over amorphous materials of all sorts, they were 1% high and 2% for 50 bond lengths, and 1% high and 13% for 53 coordination numbers. No formation energy or thermal conductivity was compared.", "properties": {"density": {"bar": "met", "least_change_taken_as_resolved": "12%"}, "Young's modulus": {"bar": "missed, with an error in a change of 21% (23% among films), against a bar of 11% and 64% for predicting no change", "least_change_taken_as_resolved": "26%"}, "refractive index": {"bar": "missed, with an error in a change of 4.1% among films, against a bar of 3.5% and 19% for predicting no change", "least_change_taken_as_resolved": "7%"}, "dielectric constant κ": {"bar": "missed, with an error in a change of 37% (45% among films), against a bar of 15% and 90% for predicting no change", "least_change_taken_as_resolved": "57%"}, "Tauc gap": {"bar": "missed, with an error in a change of 23%, against a bar of 9% and 39% for predicting no change", "least_change_taken_as_resolved": "26%"}, "mean bond length": {"bar": "missed, with an error in a change of 2.7% among films, against a bar of 2% and 22% for predicting no change", "least_change_taken_as_resolved": "4%"}, "mean coordination number": {"bar": "missed, with an error in a change of 13% (15% among films), against a bar of 10% and 69% for predicting no change", "least_change_taken_as_resolved": "17%"}}}, "atoms_in_the_cell": {"Al": 20, "O": 62, "Si": 13, "Zr": 3}, "density_g_per_cm3": 3.044, "youngs_modulus_gpa": 98.991, "mean_coordination": 4.472, "mean_bond_length_angstrom": 1.787, "formation_energy_ev_per_atom": -3.127, "static_dielectric_constant": 8.127, "refractive_index": 1.651, "tauc_gap_ev": 5.661, "bulk_modulus_gpa": 48.317, "shear_modulus_gpa": 42.722, "electronic_dielectric_constant": 2.683, "hse06_gap_between_levels_at_gamma_ev": 5.386, "failures": [], "structure_from_the_learned_potential": {"cubic_cell_side_angstrom": 10.604, "positions_angstrom": {"Al": [[7.465, 0.537, 8.748], [4.551, 2.394, 2.113], [9.537, 7.693, 1.822], [3.34, 9.033, 6.176], [5.309, 2.839, 8.938], [8.793, 6.409, 6.292], [9.164, 9.787, 10.592], [2.029, 7.2, 7.62], [6.455, 5.52, 10.148], [1.072, 4.412, 8.619], [2.125, 2.631, 10.6], [3.081, 7.239, 1.503], [3.563, 4.862, 0.204], [9.792, 3.04, 6.205], [4.65, 7.836, 9.606], [1.163, 0.553, 6.476], [4.568, 8.328, 3.732], [7.656, 9.37, 2.951], [1.072, 5.146, 2.414], [7.353, 8.128, 8.375]], "O": [[1.717, 5.493, 4.079], [7.751, 4.763, 9.251], [5.151, 1.581, 5.862], [10.061, 1.295, 5.887], [4.309, 9.699, 2.399], [6.649, 9.939, 1.627], [2.907, 7.716, 3.189], [2.3, 5.681, 1.314], [6.297, 9.061, 4.263], [7.973, 7.519, 2.77], [0.609, 3.505, 7.152], [0.476, 0.646, 8.206], [8.959, 9.433, 1.647], [7.225, 5.152, 3.725], [10.351, 1.245, 3.318], [8.864, 7.202, 8.005], [2.523, 10.183, 7.26], [2.53, 0.995, 10.093], [8.657, 3.161, 2.783], [7.484, 0.875, 7.004], [5.362, 6.977, 2.879], [4.761, 9.412, 10.331], [7.871, 9.484, 9.336], [10.528, 5.552, 9.239], [3.759, 3.845, 5.689], [8.729, 4.622, 6.674], [10.421, 6.323, 2.513], [1.966, 5.495, 7.382], [6.476, 9.014, 7.16], [6.942, 5.755, 1.153], [4.681, 7.951, 5.633], [9.567, 7.734, 10.545], [5.973, 3.097, 2.761], [7.259, 7.014, 5.827], [4.834, 1.159, 0.958], [2.284, 1.872, 5.931], [6.559, 3.288, 7.418], [10.205, 6.829, 5.451], [6.208, 7.068, 9.2], [3.932, 2.468, 7.963], [9.087, 2.661, 8.052], [10.511, 3.556, 4.651], [0.758, 7.982, 8.603], [7.475, 2.731, 5.029], [3.716, 1.631, 3.437], [3.402, 8.057, 8.377], [0.395, 10.072, 0.153], [3.374, 3.307, 1.154], [3.419, 9.881, 4.63], [0.425, 8.648, 2.547], [8.662, 10.056, 4.26], [2.439, 4.139, 9.657], [2.099, 7.8, 5.985], [2.29, 8.623, 0.622], [0.447, 2.77, 9.831], [1.95, 0.099, 2.337], [5.136, 4.336, 9.913], [9.006, 0.891, 9.809], [6.309, 1.563, 9.419], [0.636, 9.957, 5.129], [0.651, 3.469, 2.138], [4.185, 6.627, 0.2]], "Si": [[10.103, 7.071, 9.161], [1.225, 9.555, 1.483], [7.269, 3.54, 3.535], [6.657, 1.994, 6.246], [6.302, 8.3, 5.725], [5.219, 10.242, 1.06], [10.191, 2.841, 3.174], [7.995, 3.921, 7.972], [9.983, 0.255, 4.565], [10.146, 1.725, 9.02], [6.823, 6.331, 2.644], [3.288, 0.128, 3.263], [3.797, 2.36, 6.366]], "Zr": [[0.986, 7.528, 4.26], [2.082, 9.944, 9.296], [1.856, 4.291, 5.653]]}}, "structure_relaxed_by_dft": {"cubic_cell_side_angstrom": 10.579, "positions_angstrom": {"Al": [[7.445, 0.517, 8.725], [4.53, 2.411, 2.12], [9.506, 7.665, 1.817], [3.34, 9.013, 6.168], [5.286, 2.817, 8.932], [8.775, 6.384, 6.283], [9.133, 9.764, 10.575], [2.029, 7.175, 7.608], [6.443, 5.499, 10.132], [1.074, 4.384, 8.595], [2.094, 2.64, 0.041], [3.079, 7.234, 1.496], [3.553, 4.858, 0.206], [9.768, 3.04, 6.175], [4.65, 7.822, 9.58], [1.163, 0.56, 6.455], [4.552, 8.319, 3.725], [7.635, 9.356, 2.95], [1.062, 5.127, 2.394], [7.334, 8.1, 8.346]], "O": [[1.72, 5.473, 4.048], [7.737, 4.747, 9.238], [5.149, 1.563, 5.83], [10.045, 1.297, 5.866], [4.295, 9.681, 2.38], [6.639, 9.949, 1.632], [2.898, 7.702, 3.183], [2.28, 5.689, 1.296], [6.273, 9.049, 4.255], [7.95, 7.506, 2.777], [0.609, 3.498, 7.122], [0.469, 0.639, 8.18], [8.944, 9.413, 1.659], [7.205, 5.146, 3.744], [10.309, 1.234, 3.291], [8.845, 7.185, 7.983], [2.528, 10.175, 7.236], [2.496, 1.003, 10.102], [8.636, 3.174, 2.747], [7.482, 0.857, 6.985], [5.344, 6.966, 2.871], [4.772, 9.396, 10.3], [7.856, 9.446, 9.317], [10.507, 5.531, 9.209], [3.776, 3.843, 5.666], [8.703, 4.609, 6.654], [10.376, 6.289, 2.503], [1.981, 5.473, 7.372], [6.425, 9.002, 7.162], [6.935, 5.728, 1.163], [4.663, 7.915, 5.618], [9.541, 7.706, 10.523], [5.959, 3.09, 2.766], [7.251, 7.017, 5.826], [4.806, 1.181, 0.957], [2.28, 1.875, 5.904], [6.537, 3.269, 7.4], [10.195, 6.784, 5.451], [6.2, 7.04, 9.181], [3.926, 2.448, 7.937], [9.066, 2.651, 8.021], [10.486, 3.549, 4.616], [0.758, 7.968, 8.583], [7.479, 2.72, 5.016], [3.695, 1.64, 3.437], [3.395, 8.04, 8.361], [0.382, 10.042, 0.149], [3.353, 3.328, 1.183], [3.432, 9.848, 4.616], [0.426, 8.608, 2.537], [8.63, 10.029, 4.269], [2.436, 4.124, 9.641], [2.096, 7.786, 5.979], [2.296, 8.617, 0.616], [0.436, 2.772, 9.799], [1.935, 0.099, 2.342], [5.126, 4.316, 9.899], [8.978, 0.884, 9.788], [6.289, 1.538, 9.397], [0.646, 9.934, 5.106], [0.659, 3.444, 2.094], [4.183, 6.615, 0.198]], "Si": [[10.08, 7.051, 9.136], [1.216, 9.532, 1.479], [7.26, 3.535, 3.531], [6.651, 1.979, 6.231], [6.276, 8.288, 5.719], [5.21, 10.241, 1.05], [10.166, 2.833, 3.143], [7.974, 3.906, 7.956], [9.957, 0.254, 4.554], [10.113, 1.719, 8.994], [6.807, 6.316, 2.65], [3.28, 0.132, 3.254], [3.798, 2.35, 6.337]], "Zr": [[0.994, 7.501, 4.252], [2.072, 9.934, 9.269], [1.872, 4.286, 5.637]]}}, "run_times": ["melt and quench on the learned potential PET-MAD-S 1.6 (with VASP's single points, to correct its pressure), 6 runs (98 to 103 atoms): 5,318 to 6,305 s each on 4 vCPUs (AMD EPYC).", "r²SCAN+rVV10 relaxation in VASP, 6 runs (98 to 103 atoms): 208 to 470 s each on 16 vCPUs (AMD EPYC, Intel Xeon).", "r²SCAN response to a field in VASP, 4 runs (98 to 103 atoms): 832 to 1,337 s each on 16 vCPUs (AMD EPYC, Intel Xeon).", "r²SCAN response to a field in VASP (again, by damped steps, as the Born charges had missed their sum rule) (103 atoms): 1,535 s on 16 vCPUs (AMD EPYC).", "r²SCAN+rVV10 force constants in VASP, 4 runs (98 to 103 atoms): 454 to 701 s each on 16 vCPUs (AMD EPYC, Intel Xeon).", "r²SCAN+rVV10 elastic constants in VASP, 6 runs (98 to 103 atoms): 600 to 706 s each on 16 vCPUs (AMD EPYC, Intel Xeon).", "HSE06 levels in VASP, 4 runs (98 to 103 atoms): 85 to 200 s each on 16 vCPUs (AMD EPYC, Intel Xeon).", "r²SCAN optical spectrum in VASP, 4 runs (98 to 103 atoms): 466 to 618 s each on 16 vCPUs (AMD EPYC, Intel Xeon)."]}